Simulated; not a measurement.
{"material": "amorphous Zn₀.₉Ge₀.₁O₁.₁ on GaN", "family": "amorphous insulators on GaN and silicon carbide", "design": {"channel": "GaN", "host": "Zn", "guest": "Ge", "share": 0.1, "nitrogen": 0}, "what": "one cell of amorphous Zn₀.₉Ge₀.₁O₁.₁", "formula": "Zn58Ge7O72", "method": "Quenched from the melt with the learned potential PET-MAD, which also gave the vibrations, and relaxed with its cell in r²SCAN (our DFT code). The gap with vibrations is from one snapshot, so its difference from the gap at rest is noisy. A gap is at Γ. It passes over one filled level for every 20 anions, and up to as many empty ones that are spread over fewer than ten atoms. The optical permittivity is from r²SCAN in VASP.", "check_against_measurements": {"summary": "Barriers for holes were compared with 18 photoemission values from three groups, mostly of simple oxides on GaN. A change of insulator within one group's values was 0.63 eV off, against 1.03 eV for predicting no change, but among the metal oxides alone it was hardly better than predicting no change. Barriers for electrons failed the same check (1.6 eV off, no better than no change), and oxynitrides, the interface's own dipole and the other properties are unchecked.", "properties": {"barrier for holes": {"bar": "missed, with an error in a change of 0.63 eV, where 0.5 was allowed and predicting no change gives 1.03", "least_change_taken_as_resolved": "0.65 eV"}}, "failed": {"barrier for electrons": "an error in a change of 1.63 eV, against a bar of 0.50 and 1.60 for predicting no change"}}, "known_limit": "Against 12 measured cases on GaN and SiC, ten of this method's conduction edges were within about 0.8 eV, as often high as low. MgO's was about 3 eV too low, and that of an oxide of Al and Ti 1.5 eV too high. So a change in the barrier for electrons between insulators was no better than predicting none.", "caveats": ["By our own rule, a cell is partly crystallised if its cations' strongest Bragg peak is over half a perfect crystal's. Glassy ones have 0.15 to 0.4 of it, and some lie between.", "The hybrid's gaps of these glasses can miss those of real films by about 2 eV either way. Silica's is 9.9 eV against a measured 8.9 (Afanas'ev and Stesmans, 2000), and MgO's barriers on GaN are 2.3 eV for holes and 0.1 for electrons, against a measured 1.2 and 2.8 (Supardan and colleagues, 2019)."], "quench_ps": 15.3, "partly_crystallised": false, "density_g_cm3": 4.882, "optical_permittivity_zz": 3.819, "gap_ev": {"r2scan": 1.422, "hse06": 2.642, "dielectric_dependent_pbe0": 3.484, "dielectric_dependent_pbe0_with_vibrations": 3.363}, "cations": {"Ge": {"anions_around": 4.0, "median_bond_angstrom": 1.762}, "Zn": {"anions_around": 3.931, "median_bond_angstrom": 1.972}}, "largest_force_left_ev_angstrom": 0.055, "structure_from_learned_potential": {"lattice_angstrom": [[12.312, 0.0, 0.0], [0.0, 12.312, 0.0], [0.0, 0.0, 12.312]], "sites_fractional": [["O", 0.0931, 0.4036, 0.0395], ["Zn", 0.9373, 0.5125, 0.3019], ["O", 0.8702, 0.0233, 0.1981], ["O", 0.4114, 0.4454, 0.4633], ["Zn", 0.4503, 0.0197, 0.9798], ["O", 0.9132, 0.0643, 0.7727], ["Zn", 0.8367, 0.6827, 0.147], ["Zn", 0.1355, 0.1649, 0.5538], ["Zn", 0.6669, 0.6504, 0.9081], ["O", 0.817, 0.4111, 0.674], ["Zn", 0.7318, 0.0466, 0.1189], ["O", 0.0354, 0.0431, 0.5232], ["O", 0.212, 0.5518, 0.4942], ["O", 0.0286, 0.622, 0.9196], ["Zn", 0.9671, 0.3639, 0.6937], ["O", 0.4783, 0.1756, 0.4901], ["Zn", 0.5579, 0.1695, 0.8015], ["Zn", 0.6727, 0.722, 0.3669], ["Zn", 0.5489, 0.4306, 0.7296], ["O", 0.185, 0.6039, 0.073], ["Ge", 0.3737, 0.0877, 0.5272], ["O", 0.5938, 0.5433, 0.6212], ["Ge", 0.9921, 0.0861, 0.1487], ["O", 0.7517, 0.764, 0.243], ["Zn", 0.7643, 0.0943, 0.7465], ["O", 0.8338, 0.6719, 0.7535], ["Zn", 0.1907, 0.9712, 0.3387], ["O", 0.1478, 0.2678, 0.4406], ["Zn", 0.7804, 0.2953, 0.4118], ["O", 0.6921, 0.8112, 0.878], ["O", 0.4485, 0.8774, 0.893], ["O", 0.1715, 0.0617, 0.8173], ["Zn", 0.6214, 0.4829, 0.4835], ["Zn", 0.0375, 0.1535, 0.7728], ["O", 0.1808, 0.8485, 0.0207], ["Zn", 0.0768, 0.623, 0.5392], ["Zn", 0.8841, 0.5022, 0.5481], ["Zn", 0.7778, 0.48, 0.0469], ["Zn", 0.0281, 0.8481, 0.0662], ["O", 0.0445, 0.3048, 0.8239], ["Zn", 0.2911, 0.7777, 0.3828], ["Zn", 0.1782, 0.9936, 0.9593], ["O", 0.7034, 0.1981, 0.1278], ["Zn", 0.755, 0.3673, 0.815], ["Zn", 0.3334, 0.1738, 0.1004], ["Zn", 0.7547, 0.2248, 0.9889], ["O", 0.4473, 0.4414, 0.8462], ["O", 0.8807, 0.4195, 0.418], ["O", 0.074, 0.4169, 0.2875], ["O", 0.0178, 0.5155, 0.6465], ["O", 0.5549, 0.2783, 0.6921], ["Zn", 0.1601, 0.5318, 0.3456], ["O", 0.6689, 0.5019, 0.8344], ["O", 0.3675, 0.5624, 0.6544], ["O", 0.0051, 0.7562, 0.6003], ["Zn", 0.2277, 0.2025, 0.3334], ["O", 0.2565, 0.3575, 0.6285], ["Zn", 0.0104, 0.3192, 0.4053], ["Zn", 0.0599, 0.5538, 0.7886], ["Zn", 0.3624, 0.3971, 0.1962], ["Zn", 0.2261, 0.472, 0.9912], ["Zn", 0.48, 0.6594, 0.6131], ["O", 0.2847, 0.2512, 0.8454], ["Zn", 0.7358, 0.5564, 0.6972], ["O", 0.2795, 0.1304, 0.6334], ["O", 0.3873, 0.7607, 0.0869], ["O", 0.0333, 0.0171, 0.0313], ["O", 0.2606, 0.2672, 0.1976], ["Zn", 0.6723, 0.8291, 0.7213], ["O", 0.3657, 0.4242, 0.0421], ["Zn", 0.9854, 0.3186, 0.969], ["O", 0.1365, 0.842, 0.4134], ["Zn", 0.4663, 0.9263, 0.7406], ["Zn", 0.8597, 0.8702, 0.2737], ["O", 0.4097, 0.545, 0.2348], ["O", 0.7888, 0.6346, 0.0023], ["O", 0.0151, 0.6167, 0.3914], ["Zn", 0.2955, 0.8837, 0.1293], ["O", 0.9599, 0.8339, 0.9287], ["Ge", 0.3063, 0.4691, 0.5632], ["O", 0.9897, 0.2231, 0.1139], ["Zn", 0.9224, 0.973, 0.8933], ["O", 0.7858, 0.0149, 0.9669], ["O", 0.6433, 0.8521, 0.4454], ["O", 0.3106, 0.8958, 0.2781], ["O", 0.7982, 0.8603, 0.637], ["O", 0.5312, 0.7969, 0.6689], ["O", 0.4218, 0.0752, 0.8106], ["O", 0.4677, 0.2048, 0.0212], ["O", 0.516, 0.6486, 0.9413], ["Zn", 0.4023, 0.3149, 0.9271], ["O", 0.1992, 0.4937, 0.8356], ["Zn", 0.0229, 0.8881, 0.5123], ["O", 0.7439, 0.0989, 0.583], ["Zn", 0.8914, 0.7024, 0.8994], ["Zn", 0.1903, 0.354, 0.7673], ["Zn", 0.3415, 0.555, 0.8072], ["O", 0.6046, 0.5768, 0.3591], ["O", 0.8849, 0.9254, 0.4169], ["O", 0.8967, 0.1997, 0.4091], ["Ge", 0.2922, 0.1282, 0.7779], ["O", 0.4259, 0.968, 0.5821], ["O", 0.973, 0.7826, 0.1931], ["O", 0.5926, 0.9809, 0.0386], ["O", 0.7079, 0.2142, 0.8411], ["O", 0.6417, 0.3293, 0.4589], ["Zn", 0.753, 0.9452, 0.5054], ["Zn", 0.6215, 0.2082, 0.5711], ["O", 0.0805, 0.0707, 0.2648], ["Ge", 0.8669, 0.7348, 0.628], ["O", 0.8991, 0.534, 0.154], ["Zn", 0.9018, 0.1322, 0.567], ["O", 0.6301, 0.0024, 0.793], ["Ge", 0.4161, 0.75, 0.9485], ["Zn", 0.5713, 0.2766, 0.126], ["Zn", 0.1048, 0.3216, 0.1705], ["O", 0.3087, 0.0318, 0.0483], ["O", 0.4997, 0.3361, 0.2539], ["O", 0.8037, 0.6386, 0.5421], ["Zn", 0.4326, 0.5902, 0.3828], ["Zn", 0.5054, 0.8526, 0.5078], ["Zn", 0.5673, 0.4945, 0.2272], ["O", 0.8343, 0.36, 0.9593], ["Zn", 0.4836, 0.31, 0.4066], ["O", 0.6221, 0.4454, 0.0884], ["Zn", 0.307, 0.6448, 0.1627], ["Zn", 0.0732, 0.7392, 0.3064], ["Zn", 0.0327, 0.5497, 0.069], ["O", 0.3077, 0.6954, 0.8722], ["Ge", 0.6686, 0.9438, 0.9235], ["Zn", 0.5093, 0.4956, 0.9852], ["O", 0.4177, 0.7224, 0.4655], ["Zn", 0.9603, 0.0601, 0.3754], ["Zn", 0.1673, 0.7062, 0.9509], ["O", 0.281, 0.0814, 0.4198], ["O", 0.0079, 0.2291, 0.6293], ["O", 0.2203, 0.6668, 0.2922]]}, "structure_after_r2scan": {"lattice_angstrom": [[12.192, -0.096, -0.277], [-0.096, 12.303, 0.04], [-0.277, 0.04, 12.372]], "sites_fractional": [["O", 0.0905, 0.4053, 0.0403], ["Zn", 0.9341, 0.5107, 0.3016], ["O", 0.874, 0.0208, 0.1975], ["O", 0.4065, 0.4406, 0.4636], ["Zn", 0.453, 0.0247, 0.9806], ["O", 0.9122, 0.0674, 0.7712], ["Zn", 0.8349, 0.682, 0.1484], ["Zn", 0.139, 0.1726, 0.5555], ["Zn", 0.6604, 0.6522, 0.9115], ["O", 0.8095, 0.4127, 0.6732], ["Zn", 0.7323, 0.0465, 0.1182], ["O", 0.0382, 0.0462, 0.5257], ["O", 0.2102, 0.5496, 0.4992], ["O", 0.0223, 0.6196, 0.9167], ["Zn", 0.9597, 0.3631, 0.6908], ["O", 0.4781, 0.1758, 0.4932], ["Zn", 0.5531, 0.1764, 0.7963], ["Zn", 0.6914, 0.7148, 0.3858], ["Zn", 0.5362, 0.4385, 0.7287], ["O", 0.1847, 0.6047, 0.0712], ["Ge", 0.374, 0.0857, 0.5278], ["O", 0.5973, 0.5448, 0.6211], ["Ge", 0.9938, 0.0857, 0.147], ["O", 0.757, 0.7528, 0.2532], ["Zn", 0.7611, 0.0953, 0.7456], ["O", 0.8341, 0.6749, 0.7429], ["Zn", 0.195, 0.9682, 0.3351], ["O", 0.1506, 0.2706, 0.4393], ["Zn", 0.7792, 0.2926, 0.4104], ["O", 0.6974, 0.8101, 0.8792], ["O", 0.4471, 0.8786, 0.892], ["O", 0.1723, 0.0566, 0.8143], ["Zn", 0.6252, 0.4794, 0.489], ["Zn", 0.0399, 0.155, 0.7715], ["O", 0.1814, 0.8475, 0.0211], ["Zn", 0.0745, 0.6217, 0.538], ["Zn", 0.8716, 0.5073, 0.5464], ["Zn", 0.7767, 0.4808, 0.0435], ["Zn", 0.0282, 0.8479, 0.0642], ["O", 0.04, 0.306, 0.8235], ["Zn", 0.2938, 0.7763, 0.3856], ["Zn", 0.1792, 0.9917, 0.9581], ["O", 0.7061, 0.1982, 0.1287], ["Zn", 0.7456, 0.365, 0.8131], ["Zn", 0.3328, 0.1738, 0.1048], ["Zn", 0.7551, 0.2249, 0.991], ["O", 0.4442, 0.4384, 0.8499], ["O", 0.8785, 0.4208, 0.4197], ["O", 0.0716, 0.4173, 0.2884], ["O", 0.0101, 0.517, 0.6437], ["O", 0.5579, 0.2873, 0.6901], ["Zn", 0.1604, 0.533, 0.3475], ["O", 0.6667, 0.5031, 0.8385], ["O", 0.3776, 0.5505, 0.6595], ["O", 0.0075, 0.7573, 0.5968], ["Zn", 0.2152, 0.1988, 0.3297], ["O", 0.2544, 0.3532, 0.6313], ["Zn", 0.0098, 0.3224, 0.4082], ["Zn", 0.0526, 0.5528, 0.7875], ["Zn", 0.3607, 0.3952, 0.1964], ["Zn", 0.2225, 0.4741, 0.9899], ["Zn", 0.4815, 0.658, 0.6134], ["O", 0.282, 0.2476, 0.8439], ["Zn", 0.7351, 0.5558, 0.7073], ["O", 0.2822, 0.1266, 0.6329], ["O", 0.3911, 0.7617, 0.0868], ["O", 0.0373, 0.017, 0.0335], ["O", 0.2577, 0.2649, 0.1975], ["Zn", 0.6815, 0.8301, 0.7214], ["O", 0.3631, 0.4216, 0.0424], ["Zn", 0.9827, 0.3187, 0.9655], ["O", 0.1397, 0.8425, 0.4133], ["Zn", 0.471, 0.9235, 0.7406], ["Zn", 0.8617, 0.8673, 0.2745], ["O", 0.4094, 0.543, 0.236], ["O", 0.7897, 0.6378, 0.0013], ["O", 0.0163, 0.6175, 0.3883], ["Zn", 0.3012, 0.8837, 0.1306], ["O", 0.9645, 0.8353, 0.9211], ["Ge", 0.3063, 0.463, 0.5639], ["O", 0.9855, 0.222, 0.1104], ["Zn", 0.924, 0.9757, 0.8923], ["O", 0.7906, 0.0167, 0.967], ["O", 0.6442, 0.8526, 0.443], ["O", 0.3151, 0.8935, 0.28], ["O", 0.8028, 0.8651, 0.6345], ["O", 0.536, 0.795, 0.6702], ["O", 0.4259, 0.0775, 0.8122], ["O", 0.4668, 0.2028, 0.0269], ["O", 0.5096, 0.6482, 0.9397], ["Zn", 0.4004, 0.3126, 0.9316], ["O", 0.1949, 0.4934, 0.8334], ["Zn", 0.0303, 0.891, 0.5114], ["O", 0.7441, 0.1022, 0.582], ["Zn", 0.8867, 0.7053, 0.8954], ["Zn", 0.187, 0.3536, 0.7666], ["Zn", 0.3383, 0.556, 0.8087], ["O", 0.607, 0.573, 0.3649], ["O", 0.886, 0.9274, 0.416], ["O", 0.8962, 0.1994, 0.4073], ["Ge", 0.2929, 0.1256, 0.777], ["O", 0.4283, 0.9657, 0.5823], ["O", 0.9729, 0.7854, 0.1898], ["O", 0.5979, 0.9775, 0.0358], ["O", 0.7049, 0.2104, 0.8423], ["O", 0.6432, 0.3281, 0.459], ["Zn", 0.7546, 0.9496, 0.5014], ["Zn", 0.624, 0.2137, 0.5737], ["O", 0.0849, 0.0747, 0.2664], ["Ge", 0.8672, 0.7395, 0.6191], ["O", 0.8991, 0.5334, 0.1526], ["Zn", 0.9042, 0.1289, 0.5668], ["O", 0.6315, 0.9962, 0.7894], ["Ge", 0.4125, 0.752, 0.9486], ["Zn", 0.575, 0.2778, 0.1321], ["Zn", 0.1002, 0.3249, 0.1719], ["O", 0.313, 0.0311, 0.0501], ["O", 0.5012, 0.3349, 0.2554], ["O", 0.8013, 0.6503, 0.5235], ["Zn", 0.4371, 0.5876, 0.3839], ["Zn", 0.5107, 0.8517, 0.5096], ["Zn", 0.5693, 0.495, 0.2308], ["O", 0.8308, 0.3613, 0.9579], ["Zn", 0.4808, 0.3082, 0.4061], ["O", 0.6225, 0.4477, 0.0934], ["Zn", 0.3082, 0.6471, 0.1645], ["Zn", 0.0746, 0.739, 0.3046], ["Zn", 0.0304, 0.5505, 0.0689], ["O", 0.3006, 0.6962, 0.8707], ["Ge", 0.6718, 0.9428, 0.9222], ["Zn", 0.5053, 0.4955, 0.9897], ["O", 0.4201, 0.7178, 0.4684], ["Zn", 0.9623, 0.0625, 0.3741], ["Zn", 0.1618, 0.7076, 0.9487], ["O", 0.2797, 0.0809, 0.4182], ["O", 0.0104, 0.233, 0.6276], ["O", 0.2218, 0.6663, 0.2918]]}, "run_times": ["r²SCAN and HSE06 on the channel's crystal in our DFT code (4 atoms): 11 s on 16 vCPUs (Intel Xeon).", "melt, quench and vibrations of the glass with PET-MAD, 6 runs (137 atoms): 3,555 to 3,923 s each on 4 vCPUs (AMD EPYC).", "r²SCAN relaxation of the glass in our DFT code, 6 runs (137 atoms): 162 to 1,329 s each on 16 vCPUs (AMD EPYC, Intel Xeon).", "levels of the glass in our DFT code, once with HSE06 and twice with dielectric-dependent PBE0, 6 runs (137 atoms): 705 to 1,399 s each on 16 vCPUs (AMD EPYC, Intel Xeon).", "melt and quench of the insulator on the channel with PET-MAD, 10 runs (322 atoms): 790 to 1,720 s each on 16 vCPUs (AMD EPYC, Intel Xeon).", "r²SCAN relaxation of the stack in our DFT code, 10 runs (412 atoms): 434 to 1,582 s each on 16 vCPUs (Intel Xeon)."]}